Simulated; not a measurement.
{"formula": "Cs2HF", "space_group": "R-3m", "property": "electric field gradients and quadrupole couplings", "method": {"name": "r²SCAN+rVV10", "program": "dft", "known_error": "In our tests on 74 crystals, 83 quadrupole couplings of various elements lay typically 10% from the measured ones, and within 25% four times in five, though small ones can be far off."}, "notes": ["The gradients are for atoms at rest. Vzz is the tensor's principal value of largest size. A coupling is the size of eQVzz/h, for the isotope's tabulated quadrupole moment Q (Stone, IAEA, INDC(NDS)-0833, 2021).", "Our tests had no ²H.", "The remaining notes are on the crystal's structure and ground state.", "The gap in r²SCAN+rVV10 is typically 20 to 30% too narrow, by our tests."], "structure": {"cell": {"a": 4.302, "c": 21.257}, "sites": [["Cs", "6c", 0, 0, 0.2453], ["H", "3a", 0, 0, 0], ["F", "3b", 0, 0, 0.5]], "relaxed_in": "r²SCAN+rVV10", "starting_structure": "a calculated one from the Alexandria database"}, "values": {"sites": {"Cs": {"Vzz_1e21_V_per_m2": -0.21, "asymmetry": 0.0, "Vzz_axis": "along c", "isotope": "133Cs", "quadrupole_coupling_size_MHz": 0.017, "highest_NQR_line_MHz": 0.004}, "H": {"Vzz_1e21_V_per_m2": 0.013, "asymmetry": 0.0, "isotope": "2H", "quadrupole_coupling_size_MHz": 0.0009, "highest_NQR_line_MHz": 0.0007}, "F": {"Vzz_1e21_V_per_m2": -0.029, "asymmetry": 0.0}}}, "ground_state": {"method": "r²SCAN+rVV10", "program": "dft", "energy_above_hull_meV_per_atom": 7, "magnetic_order": "none"}, "run_times": {"this_property": ["r²SCAN+rVV10 single point with electric field gradients (4 atoms, 392 k-points): 9 s on 4 vCPUs (Intel Xeon)."]}}